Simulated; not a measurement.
{"formula": "Rb3Na2HgF9", "space_group": "P-3m1", "property": "relaxed structure and formation energy", "method": {"name": "r²SCAN", "program": "dft", "known_error": "On oxides and halides in our tests, it missed measured formation enthalpies by 0.07 eV per atom and volumes by 1% on average. Its competing phases and elements may have used any of our builds. Put on one zero, their energies agreed within 0.13 meV per atom in nine of ten, but about one magnetic run in fifty ended in another state."}, "notes": ["A learned potential took the relaxation's first steps, and DFT finished it. No distortion of lower symmetry was looked for, except any that an order of spins or orbitals brings, so the crystal may be unstable against one.", "The values with spin–orbit coupling rest on a further run, with no atom moved and the spins started along c. All the others leave it out.", "The hull is built from a list of measured and predicted phases of these elements, in the same method. Most of those were relaxed by a learned potential and then loosely by DFT, which in a few left the potential's cell as it was.", "The states at the Fermi level are averaged over about 0.1 eV.", "A label such as Rb1 counts that element's sites, in the structure's order.", "The formation energy is relative to bcc Rb, bcc Na, solid Hg and F₂ molecules.", "Our list of phases has no other structure of this formula, so none was compared.", "Without a U, r²SCAN can turn an insulating oxide or halide with moments into a metal.", "r²SCAN can give a metal moments that are too large, or that the real one lacks, and can choose the wrong order."], "caution": "Some of these results are doubtful; see the notes after them.", "structure": {"cell": {"a": 6.177, "c": 7.638}, "sites": [["Rb", "1a", 0, 0, 0], ["Rb", "2d", "1/3", "2/3", 0.2847], ["Na", "2d", "1/3", "2/3", 0.8381], ["Hg", "1b", 0, 0, 0.5], ["F", "3e", 0.5, 0, 0], ["F", "6i", 0.1596, 0.8404, 0.6591]], "relaxed_in": "r²SCAN", "before_relaxation": {"source": "a calculated one from the Alexandria database", "space_group": "P-3m1", "cell": {"a": 6.299, "c": 7.856}, "sites": [["Rb", "1a", 0, 0, 0], ["Rb", "2d", "1/3", "2/3", 0.2936], ["Na", "2d", "1/3", "2/3", 0.8349], ["Hg", "1b", 0, 0, 0.5], ["F", "3e", 0.5, 0, 0], ["F", "6i", 0.1608, 0.8392, 0.6612]]}}, "values": {"formation_energy_eV_per_atom": -2.354, "energy_above_hull_meV_per_atom": 22, "cohesive_energy_eV_per_atom": 3.21, "band_gap_eV": 0.0, "states_at_fermi_level_per_eV_per_atom": 0.57, "unenhanced_sommerfeld_coefficient_mJ_per_K2_per_mol_of_atoms": 1.34, "density_g_per_cm3": 4.43, "volume_Å3_per_atom": 16.83, "magnetic_order": "ferromagnetic", "kind_of_order_is_decided_in_this_method": true, "net_moment_μB_per_formula_unit": 2.0, "formation_energy_with_spin_orbit_eV_per_atom": -2.361, "band_gap_with_spin_orbit_eV": 0.0, "states_at_fermi_level_with_spin_orbit_per_eV_per_atom": 0.56, "dimensions_of_bonding": 3, "is_polar": false, "nearest_neighbours_Å": {"Hg–F": 2.1, "Na–F": 2.17, "Rb–F": 2.81}, "neighbours": {"Rb1": "12 F (6 at 3.09 and 6 at 3.11 Å) [RbF₁₂ cuboctahedron]", "Rb2": "12 F (3 at 2.81, 6 at 3.12 and 3 at 3.41 Å) and 1 Na at 3.41 Å [RbF₁₂ cuboctahedron]", "Na": "6 F (3 at 2.17 and 3 at 2.31 Å) [NaF₆ octahedron]", "Hg": "6 F at 2.10 Å [HgF₆ octahedron]", "F1": "2 Na at 2.17 Å (180° apart) and 4 Rb (2 at 2.81 and 2 at 3.09 Å)", "F2": "1 Hg at 2.10 Å, 1 Na at 2.31 Å and 4 Rb (1 at 3.11, 2 at 3.12 and 1 at 3.41 Å)"}, "shortest_distances_of_other_pairs_Å": {"Rb–Hg": 3.82}, "lowest_mixture_of_other_formulas": [{"formula": "Rb2HgF6", "space_group": "P-3m1", "share_of_atoms": 0.6, "formation_energy_eV_per_atom": -2.011, "structure_is_from": "OQMD"}, {"formula": "NaF", "space_group": "Fm-3m", "share_of_atoms": 0.267, "formation_energy_eV_per_atom": -2.951, "structure_is_from": "the Materials Project"}, {"formula": "RbF", "space_group": "Fm-3m", "share_of_atoms": 0.133, "formation_energy_eV_per_atom": -2.87, "structure_is_from": "the Materials Project"}], "energy_above_that_mixture_meV_per_atom": 22}, "notes_on_the_results": {"notes": ["Through its 6 F, Na shares corners with 3 Na (Na–F–Na 180°) and 3 Hg. Through its 6 F, Hg shares corners with 6 Na. That count leaves out Rb.", "The Hg ions lie on a symmetry axis and, by a rough count from the net moment, may have their d level partly filled. Uniform strains that split it led to no clearly lower state, but no run started from a Jahn–Teller distortion that alternates from ion to ion. So r²SCAN could have missed a gap that needs such a distortion, or an order of the orbitals or charges.", "Any gap is under 0.05 eV. Its Fermi level lies about 0.2 eV below a gap of about 4.4 eV, with 2 holes between them for every 15 atoms."]}, "run_times": {"relaxation_and_ground_state": ["The learned potential PET-MAD, first guess at the structure, which DFT may not use (15 atoms): 13 s on 4 vCPUs (AMD EPYC).", "r²SCAN single point, 5 runs (15 atoms): from 12 s (100 k-points, spin-polarised, light settings) to 38 s (135 k-points, spin-polarised, light settings) on 4 vCPUs (Intel Xeon), summing to 1.8 min.", "r²SCAN single point, 11 runs (spin-polarised): from 13 s (15 atoms, 100 k-points, light settings) to 2.4 min (60 atoms, 128 k-points) on 16 vCPUs (Intel Xeon), summing to 9.1 min.", "r²SCAN relaxation, 4 runs (spin-polarised): from 12 s (15 atoms, 144 k-points, 8 steps) to 54 s (30 atoms, 72 k-points, 10 steps) on 16 vCPUs (AMD EPYC), summing to 2.4 min.", "r²SCAN single point with band energies, 2 runs (15 atoms, 8×8×8 k-mesh, spin-polarised): 27 s (bands at 13 k-points) and 28 s (bands at 117 k-points) on 16 vCPUs (Intel Xeon).", "r²SCAN single point with density of states (15 atoms, 100 k-points, 800-point k-mesh for the density of states, spin-polarised): 69 s on 16 vCPUs (Intel Xeon).", "r²SCAN+SOC single point with density of states (15 atoms, 100 k-points, 800-point k-mesh for the density of states): 21 s on 16 vCPUs (AMD EPYC).", "Together these used 3.8 vCPU-hours."]}}